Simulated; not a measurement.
{"formula": "Ag2SiS3", "space_group": "Cmc2_1", "property": "Seebeck coefficient against doping and temperature", "of": {"carriers": "electrons"}, "method": {"name": "Boltzmann equation at a constant relaxation time, on r²SCAN's bands with spin–orbit coupling", "program": "The DFT code and BoltzTraP2 26.3.1", "known_error": "In our only tests with gaps over 1 eV in r²SCAN, on three oxides and TiCoSb, whose gaps reach 2.2 eV, it fell short of all 14 measured coefficients, typically by a third."}, "notes": ["BoltzTraP2 interpolated the bands from 204 k-points that symmetry leaves distinct, and misses further points near the edges by about 1 meV.", "Each mass is that of one parabolic band with as many electrons and the same conductivity or Seebeck coefficient.", "The values without an axis are for grains of all orientations side by side.", "While one sign of carrier conducts, the coefficient depends on how the relaxation time changes with energy, and not on its length. The second set of values has scattering in proportion to the density of states, which in doped crystals missed measurements by more, nearly always falling short, and sometimes had the wrong sign.", "The highest power factor is sought among the dopings of 10¹⁷ to 10²¹ per cm³ that give the coefficient the carriers' own sign, and leave the Fermi level within 0.5 eV of the gap.", "Doping only moves the Fermi level in the static crystal's bands, which is crude at 10²¹ per cm³. Phonon drag and polarons are left out, and whether the crystal can be so doped or so heated isn't calculated.", "The remaining notes are on the crystal's structure and ground state.", "r²SCAN puts Cu's and Ag's filled d levels too high, so such a compound's gap is typically 0.6 to 1.1 eV too narrow, and can close."], "caution": "Some of these results are doubtful; see the notes after them.", "values": {"net_doping_per_cm3": [1e+18, 1e+19, 1e+20, 1e+21], "seebeck_coefficient_microvolt_per_K": {"300 K": [-319, -141, -39, null], "600 K": [-411, -221, -76, null], "900 K": [-468, -275, -113, null]}, "seebeck_coefficient_with_scattering_by_density_of_states_microvolt_per_K": {"300 K": [-268, -100, -16, null], "600 K": [-356, -169, -34, null], "900 K": [-408, -216, -55, null]}, "seebeck_coefficient_by_axis_microvolt_per_K": {"a": {"300 K": [-318, -140, -36, null], "600 K": [-408, -217, -71, null], "900 K": [-463, -269, -106, null]}, "b": {"300 K": [-320, -141, -38, null], "600 K": [-411, -221, -75, null], "900 K": [-467, -273, -110, null]}, "c": {"300 K": [-320, -141, -41, null], "600 K": [-413, -223, -80, null], "900 K": [-472, -278, -118, null]}}, "conductivity_over_relaxation_time_1e18_per_ohm_m_s": {"300 K": [0.11, 1.1, 8.7, null], "600 K": [0.1, 0.99, 8.4, null], "900 K": [0.093, 0.91, 7.7, null]}, "conductivity_over_relaxation_time_by_axis_1e18_per_ohm_m_s": {"a": {"300 K": [0.079, 0.76, 6.0, null], "600 K": [0.073, 0.71, 5.7, null], "900 K": [0.066, 0.64, 5.2, null]}, "b": {"300 K": [0.1, 0.98, 8.1, null], "600 K": [0.094, 0.92, 7.8, null], "900 K": [0.086, 0.85, 7.1, null]}, "c": {"300 K": [0.15, 1.4, 12, null], "600 K": [0.14, 1.3, 12, null], "900 K": [0.13, 1.2, 11, null]}}, "undoped_seebeck_coefficient_microvolt_per_K": {"900 K": -587}, "undoped_seebeck_coefficient_with_scattering_by_density_of_states_microvolt_per_K": {"900 K": -929}, "undoped_seebeck_coefficient_by_axis_microvolt_per_K": {"a": {"900 K": -120}, "b": {"900 K": -772}, "c": {"900 K": -824}}, "undoped_conductivity_over_relaxation_time_1e18_per_ohm_m_s": {"900 K": 0.00017}, "undoped_conductivity_over_relaxation_time_by_axis_1e18_per_ohm_m_s": {"a": {"900 K": 0.00016}, "b": {"900 K": 0.00015}, "c": {"900 K": 0.00021}}, "undoped_carriers_of_each_sign_per_cm3": {"900 K": 1500000000000000.0}, "fermi_level_above_the_conduction_band_bottom_eV": {"300 K": [-0.03, 0.05, 0.27, null], "600 K": [-0.12, 0.02, 0.26, null], "900 K": [-0.23, -0.04, 0.23, null]}, "conductivity_mass_in_electron_masses": {"300 K": [0.26, 0.27, 0.32, null], "600 K": [0.28, 0.28, 0.33, null], "900 K": [0.3, 0.31, 0.37, null]}, "seebeck_mass_in_electron_masses": {"300 K": [0.26, 0.26, 0.28, null], "600 K": [0.26, 0.27, 0.28, null], "900 K": [0.27, 0.28, 0.3, null]}, "highest_power_factor_over_relaxation_time_1e10_W_per_m_K2_s": {"300 K": 2.1, "600 K": 5.7, "900 K": 10}, "doping_at_that_power_factor_per_cm3": {"300 K": 1e+19, "600 K": 3e+19, "900 K": 6e+19}, "seebeck_coefficient_at_that_power_factor_microvolt_per_K": {"300 K": -131, "600 K": -136, "900 K": -139}, "gap_of_these_bands_eV": 1.68}, "structure": {"cell": {"a": 11.546, "b": 7.055, "c": 6.28}, "sites": [["Ag", "8b", 0.1482, 0.1353, 0], ["Si", "4a", 0, 0.3463, 0.472], ["S", "4a", 0, 0.3707, 0.8288], ["S", "8b", 0.1537, 0.2077, 0.3953]], "relaxed_in": "r²SCAN", "starting_structure": "a calculated one from the Open Quantum Materials Database"}, "ground_state": {"method": "r²SCAN", "program": "dft", "energy_above_hull_meV_per_atom": 12, "magnetic_order": "none"}, "notes_on_the_results": {"notes": ["The bands have a gap of 1.68 eV, against a gap of 1.70 eV without spin–orbit coupling.", "Within 0.3 eV of their bottom, the conduction bands have minima at Γ (one valley).", "The undoped values hang on the gap, and the coefficient above all on the assumption that electrons and holes have the same relaxation time. At 900 K they hold only for a perfect crystal, since a real one's defects can outnumber so few carriers. At 900 K the coefficient can be tens of μV/K off, since the sums count no state over 18 kT from the Fermi level. At 300 and 600 K the gap is too wide for the sums to give them.", "A null Seebeck coefficient at one doping is where the Fermi level would lie over 0.5 eV beyond the gap, which wasn't calculated.", "The remaining notes are on the crystal's structure and ground state.", "Another structure of this formula, one from the Materials Project in space group P2_1/c, lies 9 meV per atom below the crystal."]}, "run_times": {"this_property": ["r²SCAN+SOC single point with band energies, 4 runs (12 atoms, 36 k-points): from 8 s (bands at 4 k-points) to 37 s (bands at 115 k-points) on 16 vCPUs (AMD EPYC), summing to 1.7 min.", "BoltzTraP2, band interpolation and Boltzmann transport (12 atoms, 16 bands, 204 irreducible k-points): 11 s on 4 vCPUs (AMD EPYC).", "BoltzTraP2, band interpolation and search for valleys (12 atoms, 16 bands, 204 irreducible k-points): 7 s on 4 vCPUs (AMD EPYC).", "Together these used 28 vCPU-minutes."]}}